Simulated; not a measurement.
{"formula": "HfTe3", "space_group": "Cmcm", "property": "one free layer's structure and bands, and the energy to peel it off the crystal", "method": {"name": "r²SCAN+rVV10", "program": "dft", "known_error": "In our tests its exfoliation energies lay within the wide scatter of measurements for three crystals and 35% under the one measurement for a fourth, and of gapless layers only graphene has been compared, whose work function it put 0.3 eV too low."}, "notes": ["The layer's values leave out spin–orbit coupling.", "The shortest contact between the crystal's layers is Te–Te.", "The layer was relaxed with about 14 Å of vacuum between its images, keeping its symmetry, and wasn't tested for distortions or unstable vibrations. Its cell is converged to about 0.3% by its stress, with any steps made between relaxations in fixed cells.", "The space group and the ground state are the bulk crystal's, as are the sizes of the errors in the later notes, though their warnings about the method hold for the layer too."], "caution": "Some of these results are doubtful; see the notes after them.", "structure": {"free_layer": {"layer_group_in_its_standard_setting": "pmmn", "cell": {"a": 3.91, "b": 5.89, "gamma": 90.0}, "columns": ["element", "x", "y", "height_Å"], "atoms": [["Hf", 0.25, 0.75, -1.691], ["Hf", 0.75, 0.25, 1.691], ["Te", 0.75, 0.5091, -3.363], ["Te", 0.75, 0.9909, -3.363], ["Te", 0.25, 0.25, -0.513], ["Te", 0.75, 0.75, 0.513], ["Te", 0.25, 0.0091, 3.363], ["Te", 0.25, 0.4909, 3.363]], "relaxed_in": "r²SCAN+rVV10"}, "bulk_crystal": {"cell": {"a": 5.892, "b": 20.447, "c": 3.927}, "sites": [["Hf", "4c", 0, 0.1681, 0.25], ["Te", "4c", 0, 0.7247, 0.25], ["Te", "8g", 0.24, 0.9136, 0.25]], "relaxed_in": "r²SCAN+rVV10", "starting_structure": "a calculated one from the Alexandria database"}}, "values": {"exfoliation_energy_meV_per_Å2": 21.5, "exfoliation_energy_meV_per_atom": 62, "exfoliation_energy_from_a_better_stacking_meV_per_Å2": 23.8, "layer_band_gap_eV": 0.0, "layer_states_at_fermi_level_per_eV_per_atom": 0.33, "layer_work_function_eV": 5.11, "layer_magnetic_order": "none", "layer_thickness_between_outermost_nuclei_Å": 6.73, "layer_strain_when_freed_percent": {"least": -0.4, "greatest": 0.0}, "layer_spacing_in_the_crystal_Å": 10.22, "shortest_contact_between_layers_Å": 4.04}, "ground_state": {"method": "r²SCAN+rVV10", "program": "dft", "energy_above_hull_meV_per_atom": 19, "magnetic_order": "none"}, "notes_on_the_results": {"notes": ["By an estimate from runs of rigid layers, the crystal would gain 2.3 meV/Å² by sliding its layers to another stacking.", "The remaining notes are on the crystal's structure and ground state.", "Another structure of this formula, one from the Materials Project in space group P2_1/m, lies 6 meV per atom below the crystal."]}, "run_times": {"this_property": ["r²SCAN+rVV10 single point, 23 runs (8 atoms): from 22 s (140 k-points, spin-polarised, cell with vacuum) to 69 s (980 k-points) on 16 vCPUs (AMD EPYC), summing to 16 min.", "r²SCAN+rVV10 single point, 2 runs (8 atoms, 140 k-points, cell with vacuum): 32 to 43 s each on 4 vCPUs (AMD EPYC).", "r²SCAN+rVV10 relaxation in a fixed cell, 4 runs (8 atoms, 140 k-points, cell with vacuum): from 19 s to 21 s (both of those: 5 steps) on 16 vCPUs (AMD EPYC), summing to 79 s.", "r²SCAN+rVV10 single point with band energies (8 atoms, 140 k-points, bands at 117 k-points, cell with vacuum): 20 s on 16 vCPUs (AMD EPYC).", "Together these used 4.7 vCPU-hours."]}}